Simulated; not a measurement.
{"formula": "Ba2MgIn7", "space_group": "P-4m2", "property": "electric field gradients and quadrupole couplings", "method": {"name": "r²SCAN", "program": "dft", "known_error": "In our tests on 74 crystals, 83 quadrupole couplings of various elements lay typically 10% from the measured ones, and within 25% four times in five, though small ones can be far off."}, "notes": ["The gradients are for atoms at rest. Vzz is the tensor's principal value of largest size. A coupling is the size of eQVzz/h, for the isotope's tabulated quadrupole moment Q (Stone, IAEA, INDC(NDS)-0833, 2021). A site's number counts its element's sites in the structure's order.", "Spin–orbit coupling is left out, which can move the gradients at and beside In. In our tests it moved some heavy elements' by next to nothing, and Bi's in Bi₂Se₃ by over half."], "caution": "Some of these results are doubtful; see the notes after them.", "structure": {"cell": {"a": 4.91, "c": 12.354}, "sites": [["Ba", "2g", 0, 0.5, 0.2531], ["Mg", "1a", 0, 0, 0], ["In", "1b", 0.5, 0.5, 0], ["In", "1c", 0.5, 0.5, 0.5], ["In", "1d", 0, 0, 0.5], ["In", "2g", 0, 0.5, 0.6359], ["In", "2g", 0, 0.5, 0.8661]], "relaxed_in": "r²SCAN", "starting_structure": "a calculated one from the Alexandria database"}, "values": {"sites": {"Ba": {"Vzz_1e21_V_per_m2": 3.54, "asymmetry": 0.79, "isotope": "137Ba", "quadrupole_coupling_size_MHz": 20.2, "highest_NQR_line_MHz": 11.1}, "Mg": {"Vzz_1e21_V_per_m2": -1.24, "asymmetry": 0.0, "isotope": "25Mg", "quadrupole_coupling_size_MHz": 5.96, "highest_NQR_line_MHz": 1.79}, "In1": {"Vzz_1e21_V_per_m2": -4.68, "asymmetry": 0.0, "Vzz_axis": "along c", "isotope": "115In", "quadrupole_coupling_size_MHz": 87.3, "highest_NQR_line_MHz": 14.5}, "In2": {"Vzz_1e21_V_per_m2": -9.63, "asymmetry": 0.0, "Vzz_axis": "along c", "isotope": "115In", "quadrupole_coupling_size_MHz": 180, "highest_NQR_line_MHz": 30.0}, "In3": {"Vzz_1e21_V_per_m2": -10.7, "asymmetry": 0.0, "Vzz_axis": "along c", "isotope": "115In", "quadrupole_coupling_size_MHz": 200, "highest_NQR_line_MHz": 33.4}, "In4": {"Vzz_1e21_V_per_m2": -2.61, "asymmetry": 0.02, "Vzz_axis": "along c (towards a neighbouring In)", "isotope": "115In", "quadrupole_coupling_size_MHz": 48.7, "highest_NQR_line_MHz": 8.11}, "In5": {"Vzz_1e21_V_per_m2": -5.0, "asymmetry": 0.65, "Vzz_axis": "at right angles to c", "isotope": "115In", "quadrupole_coupling_size_MHz": 93.2, "highest_NQR_line_MHz": 15.0}}}, "ground_state": {"method": "r²SCAN", "program": "dft", "energy_above_hull_meV_per_atom": 2, "magnetic_order": "none"}, "notes_on_the_results": {"notes": ["At In4, a coarser mesh of k-points changes the gradient by 6%.", "By Löwdin's projections, In2's p orbital along the axis of Vzz holds 0.75 electrons, and the two across it 0.60 each on average; In3's p orbital along the axis of Vzz holds 0.75 electrons, and the two across it 0.59 each on average; In5's p orbital along the axis of Vzz holds 1.01 electrons, and the two across it 0.76 each on average. These counts move charge from anions to cations, so they compare only between sites with like neighbours, and to about 0.03 electron. In our tests such counts followed large changes of a gradient, but not always those of about 10%.", "At Ba and Mg, a coarser mesh of k-points may change the gradient by up to a quarter, or by 0.04 × 10²¹ V/m² where it is small."]}, "run_times": {"this_property": ["r²SCAN single point with electric field gradients, 2 runs (10 atoms): 16 s (648 k-points) and 28 s (1,352 k-points) on 16 vCPUs (AMD EPYC).", "r²SCAN single point (10 atoms, 294 k-points): 43 s on 4 vCPUs (AMD EPYC).", "Together these used 15 vCPU-minutes."]}}